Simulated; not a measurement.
{"formula": "La4Pt3Au", "space_group": "Pmm2", "property": "Bader charges", "method": {"name": "r²SCAN, with Bader's analysis of the density", "program": "our DFT code", "known_error": "In our tests on over 100 crystals, our DFT code's and VASP's mean charges of an element differed by 0.01 e in the median, and by about 0.3 e at most, in perchlorates, where our DFT code's match a calculation with all the electrons."}, "notes": ["A Bader charge is not an oxidation state: in a salt it's usually smaller, and in an alloy it also counts how the atoms share the space.", "Our own script averages the atoms' charges, and gives any maximum of the density on a bond between two like atoms of a non-metal or metalloid to those atoms.", "Electrons between the atoms, as in an electride, count as an atom's unless the density has a maximum there.", "The values leave out spin–orbit coupling."], "structure": {"cell": {"a": 4.001, "b": 4.636, "c": 11.161}, "sites": [["La", "1a", 0, 0, 0], ["La", "1b", 0, 0.5, 0.2784], ["La", "1c", 0.5, 0, 0.5002], ["La", "1d", 0.5, 0.5, 0.7625], ["Pt", "1a", 0, 0, 0.7288], ["Pt", "1b", 0, 0.5, 0.5441], ["Pt", "1c", 0.5, 0, 0.2264], ["Au", "1d", 0.5, 0.5, 0.0483]], "relaxed_in": "r²SCAN", "starting_structure": "a calculated one from the Alexandria database"}, "values": {"mean_charges_e": {"La": 1.51, "Pt": -1.56, "Au": -1.36}, "mean_basin_volumes_Å3": {"La": 22.2, "Pt": 29.6, "Au": 29.6}}, "ground_state": {"method": "r²SCAN", "program": "our DFT code", "energy_above_hull_meV_per_atom": 5, "magnetic_order": "none"}, "run_times": {"this_property": ["Our DFT code, r²SCAN single point with Bader charges (8 atoms, 432 k-points): 55 s on 4 vCPUs (AMD EPYC)."]}}